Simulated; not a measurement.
{"title": "A matched pair for the selective deposition of Cu: Cu(hfac)₂, with BuSH as the inhibitor, on Ru(0001) and on SiO₂", "precursor": "Cu(hfac)₂ [bis(hexafluoroacetylacetonato)copper]", "inhibitor": "BuSH [butanethiol]", "co-reactant": "H₂ [hydrogen]", "series": ["Selective deposition: each precursor, after BuSH [butanethiol], on two surfaces. The first is bare Ru(0001), and the second is amorphous SiO₂ with 4.1 OH per nm²"], "method": "Plane-wave PAW DFT, on periodic slabs. Learned potentials quenched any glass and proposed the poses and paths, and r²SCAN+rVV10 refined the lowest, so it gives the structures, bond lengths and charges. The other functionals' energies are single points on those structures, with hybrids only where the slab has a gap. A lower pose or path may exist, and only a few sorts of first reaction were searched. On a layer those were up to three sorts at what is left of the surface, and one attack on the inhibitor.", "known_errors": "Such calculations failed our test of whether they predict a measured selectivity. A kinetic rule, which we fixed beforehand, turned their energies into a call of growth on one surface, on the other, or with no selectivity. It was right for 22 of 50 published cases (44%), where always saying “no selectivity” is right for 25. Of the 25 selective cases it got 6 and had 3 backwards, and it called 9 of the other 25 selective. Where all the functionals agreed it was right for 19 of 38. On 24 further cases it got 11, as does that same guess. This tests the slabs, the energies and that rule together, and says nothing of any one energy's accuracy. The simpler comparisons of rates that are given here weren't tested themselves, and neither they nor the methods' agreement should be read as a forecast of whether or where a film grows. Each surface is one small, ideal patch, which is taken to stay as it is. A rate is that of the most reactive site that was found, however scarce, so a face with few such sites can seem as reactive as one with many. Steps, grain boundaries, dirt, later reactions, the precursor's decomposition in the gas and the growth of nuclei are left out, so a ratio of first steps' rates isn't a film's selectivity. This method's transition states missed our check against measurements: r²SCAN+rVV10 put 18 of 19, mostly of small molecules on silicon and metals, lower against the gas than experiments do, and was off by 0.38 eV on average (76% of their mean size, or 3.7 decades in a rate at 250 °C), and rev-vdW-DF2 by 0.30 eV (59%). A second check judged r²SCAN+rVV10's mean errors by pass marks that we fixed beforehand. Its measurements are mostly of small molecules, and its desorptions mostly of weakly bound ones, near 200 K. The 55 free-energy barriers to desorption from metals were 22% off, mostly too high, which passes, but is no better than guessing one value for all (rev-vdW-DF2 was 30% off, mostly too low, and misses). Without Au and Ag r²SCAN+rVV10's error is 32%, which would miss. The 31 on bare oxides and graphite were 18% off, which passes (rev-vdW-DF2 was 29% off, and misses). The 20 prefactors of desorption were 1.5 decades off, mostly too high, which only just passes, but is no better than guessing one value for all. The 16 free-energy barriers to a first reaction on metals were 26% off, mostly too low, which misses (rev-vdW-DF2 was 26% off, mostly too low, and misses). The 14 free-energy barriers to a layer's decomposition on metals were 51% off, mostly too high, which misses, and is no better than guessing one value for all (rev-vdW-DF2 was 50% off, and misses). The worst was four times too high, in a perfect layer that left its fragments no free site, and 3 more layers gave no value. The 10 chances that a precursor reacts at a collision were 4.2 decades off, too high in 8, which misses, and is no better than guessing one value for all (rev-vdW-DF2 was 4.0 decades off, too high in 8, and misses). About half of those references are our estimates from the dose that saturates a face, whereas the calculation is for its best site. The 12 chances that H₂ or CH₄ reacts at a collision with a metal were 1.6 decades off, too high in 12, which passes (rev-vdW-DF2 was 1.0 decades off, too high in 10, and passes). The 43 full layers' densities were 27% off, which misses. On metals the outcome was right for 42 of 43 molecules that react on heating, and 18 of 27 that leave whole, which misses. Another 5 of its slowest cases hadn't ended. No rate was checked for a precursor of Mo, Ru or Hf, on a native oxide, or for any precursor on a layer. The SiO₂ slab isn't in its lowest form. The values here count from the slab as it was prepared, unless they say otherwise.", "definitions": "Energies are electronic ones, in eV, with no zero-point term. A binding energy, a top and a reaction energy count from the surface and the molecule apart, and are negative where they lie lower. A reaction's top is its highest saddle, or what stands in for one, and its products may lie higher still. Its barrier is that top above the whole molecule's bound state, as it's given. No barrier was searched between that state and the gas or a path's start, so the desorption barrier is taken as the binding's size. A reaction's values are those of the site where its path was followed, and its product may lie lower at another. A table of the fastest reaction's rates takes each method's own fastest at each temperature. But on a layer each reaction's way in from the gas was followed too, and gives the top where it's the harder step. A layer's loss counts from the intact layer, with any co-reactant apart. It's that of one of the better-held molecules, so a weaker one may go sooner, and the last ones later. A method that has no value for it is given r²SCAN+rVV10's in the fates. Those and the uptakes are a freshly dosed layer's, before any co-reactant. A star marks what is bound to the surface, and ·H a molecule or ligand that has taken up a hydrogen.", "rates": {"about": "Rates are by transition-state theory, from each named method's energies on r²SCAN+rVV10's structures, with a value for each temperature. The spread is the range of the methods' logarithms. rev-vdW-DF2 and optB88-vdW are close kin, so their agreement shows little. Gases are ideal, with their translation, rigid rotation, symmetry number and spin. Calculated vibrations are r²SCAN+rVV10's harmonic ones, of the whole molecule and of the surface's light atoms that it engages. A small imaginary one counts as real, and any under 50 cm⁻¹ is raised to that. Estimated vibrations come from a rule of ours, which turns a gas's rigid motions into soft vibrations and is fitted to calculated ones, so their prefactors are only typical ones. On 919 calculated states, most of them outside that fit, it misses the free energy's thermal part by 12% on average (about 13-fold in a rate at 280 °C), and by far more with bulky ligands, so it's shifted to match a like calculated state where there is one. For a bulky precursor that is bonded or reacting on an insulator's layer, that shift instead comes from fits of ours to how tightly its structure is held, made on about 4,000 calculated states. With each face left out in turn, they miss those states' thermal part by 5% on average (about threefold in a rate at 250 °C). They're less sure in the most crowded states, and at a top that is no saddle. On a conductor's layer the same fits are used, and are less sure, since they were made on insulators. They're corrected there by half of their mean miss on the clean face, for that precursor or else for others. Every site is taken to cover 0.2 nm², to match the calculated one, to ignore its neighbours and to trap each molecule that strikes it while it's empty. Desorption follows from that by detailed balance. “At once” marks a constant over kT/h, about 10¹³ s⁻¹, where this theory fails and no spread is given. A reaction's rate is how fast an unreacted site is converted for good, if that were its only reaction. A product can fall back until its by-product leaves, or until a further step uses it up, which is assumed to take a second. Only the time that a site spends unreacted is counted, so a rate can exceed that step's. A layer's group that leaves as a molecule counts as lost only once it's in the gas. An H atom that splits off an arriving molecule on a metal is assumed not to return. The rate includes the wait for a molecule, so it can't exceed the collisions, and methods that all reach that limit may still differ on the barrier. Tunnelling, other conformers and a weakly bound molecule's free gliding are left out, so the spread isn't the whole error. These are single steps on an ideal face, and not rates of growth.", "celsius": [150, 250, 350], "pressures_Pa": {"precursor": 10, "inhibitor": 100, "co-reactant": 100}}, "surfaces": {"Ru(0001)": {"is": "bare Ru(0001)", "work_function_eV": {"r²SCAN+rVV10": 5.14}}, "SiO₂": {"is": "amorphous SiO₂ with 4.1 OH per nm²", "note": "This is one patch of 1.5 nm² of one glass, whose sites differ from each other and from other patches'. It has strained small rings, and hollows about 5 Å deep.", "slab's_band_edges_from_the_vacuum_eV": {"r²SCAN+rVV10": {"highest_filled": -8.15, "lowest_empty": -1.93}, "HSE06-D3(BJ)": {"highest_filled": -9.09, "lowest_empty": -1.75}}}}, "precursor_on_the_clean_surfaces": {"Ru(0001)": {"doubts": ["Some of these results are doubtful; see the notes after them."], "whole_molecule": {"held_by": "6 bonds between its C and the face's Ru, 2 bonds between its Cu and the face's Ru and 6 bonds between its O and the face's Ru", "shortest_distances_Å": {"its C to the face's Ru": 2.13, "its Cu to the face's Ru": 2.64, "its O to the face's Ru": 2.18}, "its_most_stretched_bond": "Cu–O, by 25%", "bader_charge_of_the_bound_molecule_e": -2.37, "binding_energy_eV": {"r²SCAN+rVV10": -5.53, "rev-vdW-DF2": -4.66, "optB88-vdW": -4.63, "spread": "0.90 eV (16%)"}, "vibrations": "calculated", "desorption": {"log10_prefactor_per_second_at_250_C": 21.7, "log10_rate_constant_per_second": {"r²SCAN+rVV10": [-45.1, -32.3, -23.6], "rev-vdW-DF2": [-34.7, -23.9, -16.6], "optB88-vdW": [-34.3, -23.6, -16.3], "spread": [10.8, 8.7, 7.3]}}}, "fastest_reaction_by_r²SCAN+rVV10_at_250_C": {"equation": "Cu(hfac)₂ → C₁₀HCuF₁₂O₄* + H*, by C–H scission", "sort": "scission of one of its C–H bonds", "lengths_at_its_top_Å": {"C–H, parting": 1.28}, "bader_charge_of_the_gas's_atoms_at_its_end_e": -2.72, "reaction_energy_eV": {"r²SCAN+rVV10": -5.33, "rev-vdW-DF2": -4.54, "optB88-vdW": -4.41, "spread": "0.92 eV (17%)"}, "vibrations": "calculated", "log10_prefactor_per_second_at_250_C": 13.5}, "other_reactions": [{"equation": "Cu(hfac)₂ → Cu(hfac)* + hfac*", "doubts": ["Some of these results are doubtful; see the notes after them."], "r²SCAN+rVV10": {"reaction_energy_eV": -4.77}, "notes_on_the_results": {"doubts": ["At 250 °C its product mostly falls back.", "Its top has no imaginary vibration among the atoms that were moved, so it's very flat, or needs more of the face to move.", "One of its bonds parts where no saddle was located, so its saddle is that of another stage."]}}], "notes_on_the_results": {"doubts": ["The bound molecule comes within 2.8 Å of its periodic image, so its energy includes that contact.", "The bound molecule has a bond far longer than in the gas (Cu–O, by 25%), so it's only loosely called whole."]}}, "SiO₂": {"cell": "2.90 nm², 202 atoms before the gas, 1×1 k-points and 570 eV", "whole_molecule": {"held_by": "no bond or hydrogen bond, going by distances", "shortest_distances_Å": {"its Cu to the face's O": 2.37}, "bader_charge_of_the_bound_molecule_e": -0.06, "binding_energy_eV": {"r²SCAN+rVV10": -1.41, "optB88-vdW": -1.59, "HSE06-D3(BJ)": -1.27, "ωB97M-V": -1.44}, "vibrations": "calculated", "desorption": {"log10_prefactor_per_second_at_250_C": 18.6, "log10_rate_constant_per_second": {"r²SCAN+rVV10": [3.0, 6.0, 8.0], "rev-vdW-DF2": [6.8, 9.1, 10.6], "optB88-vdW": [0.9, 4.3, 6.6], "HSE06-D3(BJ)": [4.7, 7.4, 9.2], "ωB97M-V": [2.7, 5.8, 7.8], "spread": [5.9, 4.8, 4.0]}}}, "fastest_reaction_by_r²SCAN+rVV10_at_250_C": {"equation": "O–H* + Cu(hfac)₂ → O–Cu(hfac)* + Hhfac", "sort": "exchange of its hfac with the face's O–H", "lengths_at_its_top_Å": {"O–H, parting": 1.4, "H–O, forming": 1.07, "Cu–O, forming": 1.96}, "reaction_energy_with_the_by_product_in_the_gas_eV": {"r²SCAN+rVV10": 0.22, "rev-vdW-DF2": 0.22, "optB88-vdW": 0.03, "HSE06-D3(BJ)": 0.1, "ωB97M-V": 0.15, "spread": "0.19 eV (86%)"}, "desorption_barrier_of_the_by_product_eV": {"r²SCAN+rVV10": 0.66, "rev-vdW-DF2": 0.39, "optB88-vdW": 0.63, "HSE06-D3(BJ)": 0.44, "ωB97M-V": 0.58, "spread": "0.27 eV (41%)"}, "vibrations": "calculated", "log10_prefactor_per_second_at_250_C": 11.9}}}, "inhibitor_on_the_clean_surfaces": {"Ru(0001)": {"whole_molecule": {"held_by": "2 bonds between its S and the face's Ru", "shortest_distances_Å": {"its S to the face's Ru": 2.3}, "bader_charge_of_the_bound_molecule_e": -0.01, "binding_energy_eV": {"r²SCAN+rVV10": -2.08, "rev-vdW-DF2": -1.77, "optB88-vdW": -1.71, "spread": "0.37 eV (18%)"}, "vibrations": "calculated", "desorption": {"log10_prefactor_per_second_at_250_C": 18.3, "log10_rate_constant_per_second": {"r²SCAN+rVV10": [-5.8, -1.2, 1.9], "rev-vdW-DF2": [-2.1, 1.8, 4.5], "optB88-vdW": [-1.4, 2.4, 4.9], "spread": [4.4, 3.6, 3.0]}}}, "fastest_reaction_by_r²SCAN+rVV10_at_250_C": {"equation": "BuSH → SBu* + H*, by S–H scission", "sort": "scission of its S–H bond", "lengths_at_its_top_Å": {"S–H, parting": 1.4}, "bader_charge_of_the_gas's_atoms_at_its_end_e": -0.54, "vibrations": "calculated", "log10_prefactor_per_second_at_250_C": 12.3}, "other_reactions": [{"equation": "BuSH → C₄H₉S* + H*, by C–H scission", "doubts": ["Some of these results are doubtful; see the notes after them."], "notes_on_the_results": {"doubts": ["Its reaction energy is that of a lower form of the product, to which no way was calculated."]}}]}, "SiO₂": {"cell": "1.45 nm², 101 atoms before the gas, 1×1 k-points and 540 eV", "whole_molecule": {"held_by": "2 hydrogen bonds between its S and the face's H", "shortest_distances_Å": {"its S to the face's H": 2.17}, "bader_charge_of_the_bound_molecule_e": 0.09, "binding_energy_eV": {"r²SCAN+rVV10": -0.94, "rev-vdW-DF2": -0.9, "optB88-vdW": -1.14, "HSE06-D3(BJ)": -1.03, "ωB97M-V": -0.94, "spread": "0.24 eV (26%)"}, "vibrations": "calculated", "desorption": {"log10_prefactor_per_second_at_250_C": 17.4, "log10_rate_constant_per_second": {"r²SCAN+rVV10": [7.6, 9.5, 10.8], "rev-vdW-DF2": [8.1, 9.9, 11.1], "optB88-vdW": [5.2, 7.5, 9.1], "HSE06-D3(BJ)": [6.5, 8.6, 10.0], "ωB97M-V": [7.6, 9.5, 10.8], "spread": [2.4, 2.0]}}}, "fastest_reaction_by_r²SCAN+rVV10_at_250_C": {"equation": "OH* + BuSH → SBu* + H₂O", "sort": "condensation of its S–H with the face's O–H group", "lengths_at_its_top_Å": {"S–H, parting": 1.68, "Si–O, parting": 1.74, "H–O, forming": 1.16, "Si–S, forming": 2.47}, "desorption_barrier_of_the_by_product_eV": {"r²SCAN+rVV10": 0.2, "rev-vdW-DF2": 0.06, "optB88-vdW": 0.13, "HSE06-D3(BJ)": 0.06, "ωB97M-V": 0.17, "spread": "0.14 eV (70%)"}, "vibrations": "calculated", "log10_prefactor_per_second_at_250_C": 11.9}, "other_reactions": [{"equation": "BuSH → SBu* + H*, by S–H scission, opening one of the face's Si–O bonds", "notes_on_the_results": {"doubts": ["At 250 °C its product mostly falls back.", "A path with a saddle 0.12 eV lower was passed over, for its poorer product or its other stages."]}}]}}, "inhibitor_layers": {"Ru(0001)": {"form": "a layer of C₄H₉S from BuSH, held by S–Ru bonds (BuSH → C₄H₉S* + ½ H₂)", "molecules_in_the_cell": 9, "molecules_per_nm2": 5.7, "height_Å": 7.7, "bonds_to_the_face": {"S–Ru": {"for_each_molecule": 2.8, "mean_Å": 2.37}}, "share_of_the_face_hidden_from_above": 0.99, "widest_opening_from_above_Å": 0.2, "widest_opening_with_one_missing_Å": 2.3, "energy_of_adding_the_first_eV": {"r²SCAN+rVV10": -2.93, "rev-vdW-DF2": -2.64, "optB88-vdW": -2.6, "spread": "0.33 eV (11%)"}, "loss_by_heat": {"equation": "C₄H₉S* → C₄H₉* + S*", "doubts": ["Some of these results are doubtful; see the notes after them."], "reaction_energy_eV": {"r²SCAN+rVV10": 0.16, "rev-vdW-DF2": 0.11, "optB88-vdW": 0.09, "spread": "0.07 eV (44%)"}, "vibrations": "calculated and estimated", "log10_rate_of_crossing_its_top_per_molecule_per_second": {"r²SCAN+rVV10": [4.7, 6.3, 7.4], "rev-vdW-DF2": [5.4, 6.8, 7.8], "optB88-vdW": [5.0, 6.5, 7.6], "spread": [0.7, 0.5, 0.4]}, "notes_on_the_results": {"doubts": ["By r²SCAN+rVV10 at 250 °C its product mostly falls back, so its rate of crossing is an upper limit on its decomposing by this path.", "In C₄H₉S* → C₄H₉* + S* nothing was followed to the gas. Its products were reached by no joined path, and may still lie far above their lowest places. So the molecule may decompose nearly as fast as it crosses that top.", "Its reaction energy is that of a lower form of the product, to which no way was calculated.", "The layer is crowded, in that its weakest molecule gains 1.0 eV less than a lone one in r²SCAN+rVV10. Any one molecule's loss can relieve that, so a fast loss may only thin the layer.", "Some states of C₄H₉S* → C₄H₈ + SH* were found at another of the layer's molecules than its first path, so the atoms that are listed for those may be a bystander's."]}}, "loss_by_H₂": {"equation": "C₄H₉S* + H₂ → BuSH + H*", "doubts": ["Some of these results are doubtful; see the notes after them."], "note": "In r²SCAN+rVV10 its top is crossed far faster than this, and the rate is set by the escape of what leaves.", "reaction_energy_with_the_by_product_adsorbed_eV": {"r²SCAN+rVV10": 0.46, "rev-vdW-DF2": 0.58, "optB88-vdW": 0.65, "spread": "0.19 eV (41%)"}, "reaction_energy_with_the_by_product_in_the_gas_eV": {"r²SCAN+rVV10": 1.57, "rev-vdW-DF2": 1.49, "optB88-vdW": 1.74, "spread": "0.25 eV (16%)"}, "vibrations": "calculated", "log10_rate_per_molecule_per_second": {"r²SCAN+rVV10": [-9.5, -5.2], "rev-vdW-DF2": [-7.8, -4.5, -2.4], "optB88-vdW": [-10.8, -6.9, -4.3]}, "notes_on_the_results": {"doubts": ["Another proposed path, which might be lower, came to nothing in DFT.", "A stretch of its way has no located saddle, and a higher one may lie there.", "Its saddle is very loose, or another motion's.", "This is of H₂'s binding. No bound state of the whole molecule was found.", "The layer is crowded, in that its weakest molecule gains 1.0 eV less than a lone one in r²SCAN+rVV10. Any one molecule's loss can relieve that, so a fast loss may only thin the layer."]}}}, "SiO₂": {"form": "a layer of C₄H₉S from BuSH, held by S–Si bonds, in place of some of the face's OH (BuSH + OH* → C₄H₉S* + H₂O)", "molecules_in_the_cell": 5, "molecules_per_nm2": 3.4, "height_Å": 3.5, "bonds_to_the_face": {"S–Si": {"for_each_molecule": 1.0, "mean_Å": 2.11}}, "share_of_the_face_hidden_from_above": 0.94, "widest_opening_from_above_Å": 1.6, "widest_opening_with_one_missing_Å": 2.4, "face's_protons_left_in_the_cell": {"O–H": 1}, "energy_of_adding_the_first_eV": {"r²SCAN+rVV10": 0.24, "rev-vdW-DF2": 0.19, "optB88-vdW": 0.06, "HSE06-D3(BJ)": 0.06, "ωB97M-V": 0.2, "spread": "0.18 eV (75%)"}, "notes_on_the_results": {"doubts": ["By r²SCAN+rVV10 this form wouldn't be taken up in 100 s at 100 Pa and then stay for a second, between 100 and 300 °C, so the layer may not form.", "At 200 °C, with the inhibitor at 100 Pa and what it gives off at 0.1 Pa, this layer's free energy is about 1.7 eV a cell above that of the clean face, by r²SCAN+rVV10 and a lone molecule's thermal terms. So it would fill only with more of the inhibitor, or less of that gas."]}}}, "precursor_on_a_full_layer": {"Ru(0001)": {"note": "These take the layer as given, though r²SCAN+rVV10 doesn't show it to stay at 150 or 250 or 350 °C.", "whole_molecule": {"held_by": "no bond or hydrogen bond, going by distances", "shortest_distances_Å": {"its O to an inhibitor's H": 2.41}, "height_of_its_Cu_above_the_undisturbed_layer's_highest_heavy_atom_Å": 2.8, "bader_charge_of_the_bound_molecule_e": -0.39, "binding_energy_eV": {"r²SCAN+rVV10": -1.23, "rev-vdW-DF2": -1.23, "optB88-vdW": -1.69, "spread": "0.46 eV (37%)"}, "vibrations": "estimated", "desorption": {"log10_prefactor_per_second_at_250_C": 18.8, "log10_rate_constant_per_second": {"r²SCAN+rVV10": [5.5, 8.0, 9.8], "rev-vdW-DF2": [5.5, 8.0, 9.7], "optB88-vdW": [0.0, 3.6, 6.0], "spread": [5.5, 4.4, 3.8]}}}}, "SiO₂": "It wasn't calculated, since this layer isn't shown to stay at any of these temperatures, by any of the methods."}, "precursor_on_a_layer_with_one_molecule_missing": {"Ru(0001)": {"note": "These take the layer as given, though r²SCAN+rVV10 doesn't show it to stay at 150 or 250 or 350 °C.", "doubts": ["Some of these results are doubtful; see the notes after them."], "whole_molecule": {"held_by": "the charge that it has traded with the surface, with no bond or hydrogen bond, going by distances", "shortest_distances_Å": {"its Cu to an inhibitor's H": 2.35}, "height_of_its_Cu_above_the_undisturbed_layer's_highest_heavy_atom_Å": 2.0, "bader_charge_of_the_bound_molecule_e": -0.44, "binding_energy_eV": {"r²SCAN+rVV10": -1.42, "rev-vdW-DF2": -1.35, "optB88-vdW": -1.88, "spread": "0.53 eV (37%)"}, "vibrations": "estimated", "desorption": {"log10_prefactor_per_second_at_250_C": 18.8, "log10_rate_constant_per_second": {"r²SCAN+rVV10": [3.3, 6.3, 8.2], "rev-vdW-DF2": [4.0, 6.8, 8.7], "optB88-vdW": [-2.3, 1.7, 4.5], "spread": [6.3, 5.1, 4.2]}}}, "fastest_reaction_by_r²SCAN+rVV10_at_250_C": {"equation": "Cu(hfac)₂ → C₁₀HCuF₁₂O₄* + H*, by C–H scission", "doubts": ["Some of these results are doubtful; see the notes after them."], "sort": "scission of one of its C–H bonds", "lengths_at_its_top_Å": {"C–H, parting": 1.64}, "reaction_energy_eV": {"r²SCAN+rVV10": 0.22, "rev-vdW-DF2": 0.56, "optB88-vdW": 0.09, "spread": "0.47 eV (214%)"}, "vibrations": "estimated", "log10_prefactor_per_second_at_250_C": 10.5, "notes_on_the_results": {"doubts": ["By r²SCAN+rVV10 at 250 °C its H could return within a second, so its rate holds only if that H is carried off.", "Its saddle wasn't followed down to the reactants and the products."]}}, "other_reactions": [{"equation": "[C₄H₉S]* + Cu(hfac)₂ → hfac* + [C₄H₉S]Cu(hfac), where the inhibitor's group is in square brackets", "doubts": ["Some of these results are doubtful; see the notes after them."], "notes_on_the_results": {"doubts": ["It rises to its products, with no saddle.", "Its product has a C₅HO₂F₆ with no bond to the face or the layer. Whether that would stay wasn't calculated.", "In the learned potential its products didn't keep the equation's bonds while they lay together on the surface, so only their energy apart is given."]}}], "notes_on_the_results": {"doubts": ["The bound precursor is partly or wholly an ion, with no bond to the face or the layer. Such ions repel, so this binding holds only for about one to a cell, and doesn't show that they would fill the sites. No hybrid checked that transfer of charge, which semilocal functionals tend to overstate."]}}, "SiO₂": "It wasn't calculated, since this layer isn't shown to stay at any of these temperatures, by any of the methods."}, "comparison": {"about": "These are calculated steps on ideal slabs, and no forecast of whether or where a film grows, even where the methods agree. A rule that we built on such steps called 22 of 50 published cases of selective deposition rightly (44%), where always saying “no selectivity” gets 25. What follows comes from the same states as the rates above. The precursor's uptake is how often an empty site gains it for at least a second. Where the bound molecule stays that long, every collision is assumed to count, less any that a calculated saddle before that state turns back. Otherwise it's the collisions times the chance of its likeliest reaction that leaves its central atom there. It has a range where a product can fall back or carry that atom off, or where the whole molecule, if it ignored its neighbours, would fill most sites but leaves within a second, as the further step that uses that state up takes a second or no time. Where r²SCAN+rVV10 has a by-product leave within that second, its calculated exit is the further step, and gives no range. By our own criterion the inhibitor stays where a lone molecule takes the layer's form within 100 s at 100 Pa, and then can't return to the gas within a second. A form that loses an H to a metal, or an acidic one to a bare metallic nitride's N or a metal's adsorbed O (whose hop to the metal is assumed), stays instead unless it's over 0.2 eV uphill in free energy, with that H adsorbed or gone as H₂ at 0.1 Pa, and always where we lack the H's energy. The layer is then taken to be complete, unless heat removes one of its molecules, or takes one over the top of a scission on a metal (other than a β hydrogen's), within a second, which may only thin it, and the precursor then has no rate. Nor has it where a form that wouldn't last crosses such a top, or loses one of two fragments other than H, sooner than it returns to the gas. Otherwise, where no form stays the surface is taken to be clean, though a few molecules may still break there, and where only another form does, whose layer wasn't calculated, the precursor has no rate. A layer is full by our own cut-off on what a further molecule gains, and a missing molecule's site is as it was before the inhibitor came. Further bonds, cross-links and reactions of a molecule's leftover ligands are left out, and only a few sorts of loss were searched. A form that has given off a by-product is assumed not to return, though on a hydroxylated oxide it might, by taking a neighbouring OH's proton.", "the_inhibitor's_fate": {"Ru(0001)": {"r²SCAN+rVV10": ["thins or decomposes", "thins or decomposes", "thins or decomposes"], "rev-vdW-DF2": ["thins or decomposes", "thins or decomposes", "thins or decomposes"], "optB88-vdW": ["thins or decomposes", "thins or decomposes", "thins or decomposes"]}, "SiO₂": {"r²SCAN+rVV10": ["reacts too slowly to stay", "reacts too slowly to stay", "reacts too slowly to stay"], "rev-vdW-DF2": ["reacts too slowly to stay", "reacts too slowly to stay", "reacts too slowly to stay"], "optB88-vdW": ["reacts too slowly to stay", "reacts too slowly to stay", "reacts too slowly to stay"], "HSE06-D3(BJ)": ["reacts too slowly to stay", "reacts too slowly to stay", "reacts too slowly to stay"], "ωB97M-V": ["reacts too slowly to stay", "reacts too slowly to stay", "reacts too slowly to stay"]}}, "log10_of_the_precursor's_uptake_on_Ru(0001)_over_that_on_SiO₂": {"without the inhibitor": {"r²SCAN+rVV10": ["0.0 to 3.2"], "rev-vdW-DF2": [4.7, 5.0, 5.1], "optB88-vdW": ["0.0 to 1.0", 1.2, 1.8]}}, "at_250_C": {"the inhibitor": "By r²SCAN+rVV10, on Ru(0001) the inhibitor thins or decomposes, and on SiO₂ it reacts too slowly to stay. On Ru(0001) heat breaks up a better-held molecule of the layer in very roughly 10^-6 s (C₄H₉S* → C₄H₉* + S*, +0.2 eV), though its fragments may rejoin. What that leaves can differ from the calculated gap.", "without the inhibitor": "By r²SCAN+rVV10, on Ru(0001) the precursor binds by 5.5 eV and stays, and is assumed to be taken up at every collision, which is an upper limit, as any barrier on its way in is left out. On Ru(0001) its bound state already has a bond far longer than in the gas, and so is partly reacted. On SiO₂ the precursor is taken up by reacting (O–H* + Cu(hfac)₂ → O–Cu(hfac)* + Hhfac), at about 10^1 s⁻¹. Its calculated uptake is at least tenfold faster on Ru(0001) by all 3 methods. It's over 1 s⁻¹ on both by r²SCAN+rVV10 and optB88-vdW."}}, "run_times": {"about": "Measured hours of all the calculations that this pair draws on, most of which other records share. A card is a GPU.", "programs": ["dft", "dft", "PET-MAD-S 1.6.0", "dft-python", "simple-dftd3 1.7"], "r²SCAN+rVV10": {"core_hours": 4313.66}, "rev-vdW-DF2": {"core_hours": 300.8}, "optB88-vdW": {"core_hours": 335.51}, "HSE06-D3(BJ)": {"core_hours": 41.37, "card_hours": 0.09}, "ωB97M-V": {"core_hours": 307.95, "card_hours": 0.17}, "searches, and other runs": {"core_hours": 1289.34, "card_hours": 0.28}}}